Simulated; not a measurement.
{"formula": "Cd4TeSe3", "space_group": "R3m", "property": "point defect", "of": {"defect": "Se on Te's site"}, "method": {"name": "HSE06 supercell at one k-point, with the atoms held where r²SCAN+rVV10 left them after a search in PBEsol, and corrected for its size", "program": "VASP 6.6.1, with our DFT code for the band gap and the permittivities, and pydefect 0.10.1 for the correction", "known_error": "This sort of defect wasn't checked systematically, but donors' levels deeper than 0.1 eV were 0.3 eV from measured ones on average, and anion vacancies' 0.5 eV."}, "notes": ["An electron that might trap itself beside it wasn't sought. Only the nearest neighbours are listed, so longer bonds may be left out.", "The remaining notes are on the crystal's structure and ground state.", "The ground state's two gaps alone don't show whether spin–orbit coupling has inverted the bands.", "With spin–orbit coupling a gap in r²SCAN+rVV10 is usually too narrow, unless the bands are inverted, so it needn't be nearer the real one than the gap without."], "caution": "Some of these results are doubtful; see the notes after them.", "values": {"host_band_gap_eV": 0.92, "stable_charges": [0], "transition_levels": []}, "structure": {"cell": {"a": 4.388, "c": 42.991}, "sites": [["Cd", "3a", 0, 0, 0], ["Cd", "3a", 0, 0, 0.2419], ["Cd", "3a", 0, 0, 0.4943], ["Cd", "3a", 0, 0, 0.747], ["Te", "3a", 0, 0, 0.3074], ["Se", "3a", 0, 0, 0.0612], ["Se", "3a", 0, 0, 0.5559], ["Se", "3a", 0, 0, 0.8085]], "relaxed_in": "r²SCAN+rVV10", "starting_structure": "a calculated one from the Alexandria database"}, "ground_state": {"method": "r²SCAN+rVV10", "program": "our DFT code", "energy_above_hull_meV_per_atom": 14, "magnetic_order": "none"}, "notes_on_the_results": {"notes": ["Charges from +2 to −2 were calculated, in a supercell of 56 atoms whose images lie 11.6 Å apart. There, at one mean-value k-point, away from Γ, VASP relaxed 13 defect structures with PBEsol, and then, with r²SCAN+rVV10, the best at each charge that the defect held. A relaxation stops, often at its first step in the second functional, once it is predicted to gain under 4 meV more in the first or 8 meV in the second, and that gain is counted. One that runs out of steps may have up to 50 meV left. The size correction (after Kumagai and Oba) uses a static permittivity of 9.8 to 10.0 by axis, from our DFT code's perturbation theory with r²SCAN. That functional gives this crystal a direct gap of only 0.53 eV, so the permittivity is a rough one, from a coarse k-mesh that avoids the points of high symmetry.", "VASP then ran HSE06 on two of the defect's structures and on the perfect cell, with the atoms held. Those are the states that were stable in r²SCAN or might become so, and the hybrid hasn't tested any other charge. The valence-band top is the perfect cell's highest level, moved by r²SCAN's step from its k-point to the true top, and the gap of 0.9 eV is HSE06's by our DFT code. These values leave out spin–orbit coupling, which narrows the ground state's gap by 0.26 eV.", "The defect is neutral at every Fermi level, with no level found in the gap. No positive state was found to be stable in the gap (though the crossing (+1/0) lies only 0.35 eV inside the valence band). No negative state was found to be stable in the gap.", "Counting from the valence-band top, the study from r²SCAN+rVV10's energies, in the same gap, has no level in the gap.", "At a charge of 0, it has 4 Cd at 2.63 to 2.69 Å, where Te had 4 Cd at 2.77 to 2.82 Å.", "The remaining notes are on the crystal's structure and ground state.", "Another structure of this formula, one from the Materials Project in space group Pmm2, lies 6 meV per atom below the crystal.", "In r²SCAN+rVV10, a gap as narrow as this crystal's is often half the real one, or less."]}, "run_times": {"this_property": ["Our DFT code, r²SCAN single point, 2 runs (8 atoms): 10 s (49 k-points) and 12 s (196 k-points) on 4 vCPUs (AMD EPYC).", "Our DFT code, r²SCAN single point with band energies, 3 runs (8 atoms): from 11 s (100 k-points, bands at 4 k-points) to 22 s (98 k-points, bands at 59 k-points) on 4 vCPUs (AMD EPYC), summing to 45 s.", "Our DFT code, HSE06 single point (8 atoms, 100 k-points): 40 min on 16 vCPUs (AMD EPYC).", "Our DFT code, r²SCAN DFPT permittivity and Born charges with their ground state (8 atoms, 49 k-points): 7.3 min on 4 vCPUs (AMD EPYC).", "Our DFT code, r²SCAN DFPT Γ-point phonons with their ground state (8 atoms, 49 k-points): 9.7 min on 16 vCPUs (AMD EPYC).", "pydefect, finite-size charge corrections, 15 runs: 2 to 4 s each on 4 vCPUs, summing to 41 s.", "Its runs, timed or not, include those on the perfect crystal, and the semilocal search for the defect's structures."]}}